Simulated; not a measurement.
{"formula": "TlMn2Br6", "space_group": "P-31m", "property": "electric field gradients and quadrupole couplings", "method": {"name": "r²SCAN+U+rVV10 (U = 1.7 eV on Mn)", "program": "dft", "known_error": "In our tests on 74 crystals, none a known magnet or with a U, 83 quadrupole couplings lay typically 10% from the measured ones, but small ones can be far off, and in four salts with nearly degenerate d orbitals Fe's Mössbauer splittings were mostly 1.6 to 3 times too large."}, "notes": ["The gradients are for atoms at rest. Vzz is the tensor's principal value of largest size. A coupling is the size of eQVzz/h, for the isotope's tabulated quadrupole moment Q (Stone, IAEA, INDC(NDS)-0833, 2021). A site's number counts its element's sites in the structure's order.", "Spin–orbit coupling is left out, which can move the gradients at and beside Tl. In our tests it moved some heavy elements' by next to nothing, and Bi's in Bi₂Se₃ by over half.", "We haven't compared a gradient at Tl1 and Tl2 with measurement, so the known error doesn't cover it.", "The gradients are those of the magnetic state, whose order, uneven filling of the orbitals or slight distortion can give a site a gradient or an asymmetry that the structure's symmetry forbids. Where it makes a site's atoms differ, the largest is given. An NQR line leaves out the hyperfine field of that order, which would split it.", "The remaining notes are on the crystal's structure and ground state.", "In our tests on five chlorides and bromides, the gap in r²SCAN with a U was up to 1.5 eV too narrow.", "r²SCAN+U+rVV10 can choose the wrong magnetic order, or give one to a crystal that really has none."], "caution": "The crystal's structure or ground state is in some doubt; see the notes after the results.", "values": {"sites": {"Tl1": {"Vzz_1e21_V_per_m2": -4.31, "asymmetry": 0.0}, "Tl2": {"Vzz_1e21_V_per_m2": 1.46, "asymmetry": 0.0}, "Mn": {"Vzz_1e21_V_per_m2": 0.84, "asymmetry": 0.0, "isotope": "55Mn", "quadrupole_coupling_size_MHz": 6.67, "highest_NQR_line_MHz": 2.0}, "Br1": {"Vzz_1e21_V_per_m2": 29.4, "asymmetry": 0.8, "Vzz_axis": "towards a neighbouring Tl", "isotope": "79Br", "quadrupole_coupling_size_MHz": 220, "highest_NQR_line_MHz": 121}, "Br2": {"Vzz_1e21_V_per_m2": -18.4, "asymmetry": 0.24, "Vzz_axis": "at 88° to its shortest bond (to Mn)", "isotope": "79Br", "quadrupole_coupling_size_MHz": 137, "highest_NQR_line_MHz": 69.2}}}, "structure": {"cell": {"a": 6.855, "c": 13.157}, "sites": [["Tl", "1a", 0, 0, 0], ["Tl", "1b", 0, 0, 0.5], ["Mn", "4h", "1/3", "2/3", 0.2588], ["Br", "6k", 0.3452, 0, 0.3807], ["Br", "6k", 0.3681, 0, 0.8493]], "relaxed_in": "r²SCAN+U+rVV10 (U = 1.7 eV on Mn)", "starting_structure": "a calculated one from the Alexandria database"}, "ground_state": {"method": "r²SCAN+U+rVV10", "program": "dft", "energy_above_hull_meV_per_atom": 55, "magnetic_order": "antiferromagnetic"}, "notes_on_the_results": {"notes": ["By Löwdin's projections, Br1's p orbital along the axis of Vzz holds 1.65 electrons, and the two across it 1.90 each on average; Br2's p orbital along the axis of Vzz holds 1.94 electrons, and the two across it 1.80 each on average. These counts move charge from anions to cations, so they compare only between sites with like neighbours, and to about 0.03 electron. In our tests such counts followed large changes of a gradient, but not always those of about 10%.", "The remaining notes are on the crystal's structure and ground state.", "The crystal's relaxation began in space group P-31m with 9 atoms in the primitive cell, and didn't keep that symmetry.", "Against the structure on which the magnetic orders were first compared, the lowest one's relaxation strains the crystal by up to 1.6% and shifts atoms by up to 0.24 Å.", "The electrons with a U may settle in several states, and this is the lowest that a search found in this cell.", "The ground state's band edges weren't searched for again with spin–orbit coupling, so its gap with that may be too wide."]}, "run_times": {"this_property": ["r²SCAN+U+rVV10 single point with electric field gradients (36 atoms, 128 k-points, spin-polarised): 2.4 min on 16 vCPUs (Intel Xeon).", "r²SCAN+U+rVV10 single point (36 atoms, 128 k-points, spin-polarised): 2.5 min on 16 vCPUs (Intel Xeon).", "Together these used 79 vCPU-minutes."]}}